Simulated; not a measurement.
{"material": "amorphous SiO₂/largely crystalline HfO₂ with an oxide layer of 75% Ba and 25% Cs", "family": "dipole layers between amorphous silica and largely crystalline hafnia", "design": {"dopant": "Ba", "codopant": "Cs", "share": 25}, "added_cations_1e14_per_cm2": {"Ba": 5.44, "Cs": 1.81}, "method": "Learned potentials made this structure. NEP89 quenched the two films, and PET-MAD relaxed them, and then, with every mass set to 25 u, melted the middle of the stack at 5000 K, held it at 3200 K for 4.5 ps, cooled it to 1400 K in 9 ps and then to 100 K, and relaxed it. r²SCAN at 500 eV (PAW, Γ point, dipole correction) then relaxed it for up to 12 steps, towards 0.12 eV/Å. Atoms tagged 0 stayed where the potentials put them, and those tagged 2 moved as one body. The undoped stacks' and crystalline oxides' values were calculated beforehand in the DFT code, with the same PAW files. A threshold shift is the vacuum step of a blank, which is the same stack with a layer of HfO₂, less this stack's.", "check_against_measurements": "This method missed its check: for six elements, differences between mean shifts were 0.32 V off, where 0.25 was allowed and predicting no change gives 0.44. That supports a large change's direction, and not its size. The other quantities are unchecked. No measured shift was compared for Ba. No measured shift was compared for Cs.", "limits": "There is no silicon channel, gate metal or fixed charge, and the layer was put at the interface by hand. The potentials have no explicit long-range electrostatics. PET-MAD's energies favour large dipoles more than r²SCAN's do, so it probably exaggerates differences between layers. The slab's free faces can set its gap. The melt's height is fixed by an assumed volume for each oxide, which the added thickness mostly repeats.", "note": "This is one small glass. Its step scatters from glass to glass by 0.6 to 1.2 V, depending on the layer, so only the mean of many is a prediction. A state's shares are as the DFT code divides it among the atoms, and another division would give other shares.", "zero_of_the_shifts": "The blank only adds HfO₂ to HfO₂, which should shift nothing, yet its vacuum step lies 0.26 ± 0.05 V from that of the stack with no layer, for an unknown cause. So the zero of these shifts is unsure by about that much, and those from the blank were mostly more negative than the measured ones.", "threshold_shift_of_all_cells_V": {"mean": -1.542, "standard_error": 0.089, "cells": 127, "mean_from_the_stack_with_no_layer": -1.273}, "r2SCAN": {"vacuum_step_hafnia_less_silica_eV": 1.181, "slab_gap_eV": 3.225, "highest_filled_state_shares": {"O": 0.95, "Si": 0.0, "Hf": 0.05, "Ba": 0.0, "Cs": 0.0}, "lowest_empty_state_shares": {"O": 0.65, "Si": 0.3, "Hf": 0.0, "Ba": 0.04, "Cs": 0.0}, "threshold_shift_V": -2.598, "largest_force_left_eV_per_angstrom": 0.195, "dopants": {"Ba": {"effective_coordination_number": 5.2, "oxygen_bond_angstrom": 2.663, "share_of_its_oxygens_on_Si": 0.69, "share_of_its_oxygens_on_Hf": 0.38}, "Cs": {"effective_coordination_number": 6.47, "oxygen_bond_angstrom": 3.099, "share_of_its_oxygens_on_Si": 0.71, "share_of_its_oxygens_on_Hf": 0.36}}, "Si_O_Si_bridges": 42, "oxygens_on_one_Si": 12, "O_O_bonds": 0}, "structure_from_the_learned_potentials": {"cell_angstrom": [10.5, 10.5, 30.0], "elements": "O O O O O O Si O O O O O Si Si O O Si O O Si O O Si Si O O O Si O Si Si O O O O O Si O O O Si O O Si Si Si O Si Si Si Si Si O O Si Si O O O O O Si O O Si O O O O O O O Hf O Hf Hf O Hf Hf Hf O Hf O O O O O O O Hf Hf O Hf Hf O O O O Hf O O O Hf O O O O Hf O O O O O Hf O O O Hf Hf Hf O Hf O O O Hf Hf O O O O O O O O O O Hf Hf O O O Hf O Ba O O Ba O Ba O Cs Ba Cs O O O Ba Ba", "tags": "110111010000111101000011111101010110011010100010111110011111100110000001211121212222122121212111212211212112111221112111122221221122122221211122111111111111111", "positions_angstrom": [[8.839, 2.706, 11.849], [1.681, 0.389, 12.467], [5.738, 10.232, 6.355], [1.421, 5.894, 17.307], [9.093, 5.966, 17.214], [4.362, 0.89, 10.74], [6.43, 6.566, 7.583], [9.487, 8.876, 13.698], [1.25, 0.537, 7.468], [0.655, 1.933, 5.348], [3.642, 8.702, 6.793], [6.142, 5.999, 9.105], [7.449, 2.452, 11.044], [4.851, 6.427, 10.093], [10.068, 1.351, 9.15], [4.667, 1.788, 15.92], [0.728, 7.141, 7.984], [2.324, 1.924, 9.43], [9.621, 7.134, 5.438], [8.644, 1.46, 8.322], [10.139, 5.967, 7.742], [3.02, 0.403, 5.675], [0.03, 6.747, 17.326], [1.456, 1.76, 13.316], [5.329, 9.505, 12.421], [3.62, 9.868, 15.045], [7.69, 8.695, 11.664], [1.363, 4.621, 12.908], [0.461, 9.756, 5.242], [3.908, 0.917, 14.819], [0.999, 1.764, 8.505], [4.049, 5.132, 10.468], [2.16, 6.698, 7.332], [0.917, 7.275, 9.581], [8.172, 3.433, 14.412], [4.944, 6.432, 6.869], [1.363, 0.512, 5.852], [7.721, 2.291, 9.386], [2.35, 1.645, 14.664], [7.773, 0.113, 8.096], [3.246, 0.564, 9.637], [8.379, 9.39, 5.926], [2.188, 5.228, 14.119], [7.14, 9.61, 6.983], [4.124, 10.233, 6.732], [3.674, 7.267, 7.504], [6.791, 1.07, 11.668], [10.28, 2.947, 6.332], [0.812, 6.99, 11.157], [6.29, 8.181, 12.357], [1.275, 9.735, 11.411], [9.301, 3.108, 13.362], [1.401, 5.572, 11.586], [0.056, 8.493, 7.389], [9.87, 8.713, 5.936], [5.305, 0.568, 12.076], [10.169, 9.704, 11.214], [1.674, 8.213, 11.926], [6.374, 3.59, 11.112], [6.523, 7.427, 13.732], [9.798, 7.165, 11.719], [9.252, 5.818, 6.385], [8.962, 2.128, 6.87], [5.468, 7.225, 11.331], [9.229, 8.689, 12.14], [9.746, 4.379, 5.742], [3.961, 7.389, 9.099], [6.796, 8.162, 7.646], [7.65, 5.815, 6.791], [4.055, 0.388, 8.226], [0.745, 3.134, 7.648], [2.176, 9.941, 10.067], [5.167, 6.697, 23.227], [7.074, 4.422, 18.94], [5.113, 0.442, 19.56], [8.608, 5.674, 19.363], [5.166, 2.813, 24.701], [6.869, 8.329, 20.591], [3.417, 4.109, 24.331], [1.677, 0.476, 19.544], [1.667, 2.814, 24.703], [6.918, 9.36, 24.328], [10.417, 0.33, 22.942], [6.917, 2.859, 22.746], [8.652, 1.719, 20.985], [5.17, 8.065, 24.698], [5.167, 0.006, 24.753], [1.652, 9.492, 20.915], [3.415, 2.858, 22.746], [1.734, 5.69, 19.458], [3.417, 9.36, 24.328], [6.772, 9.777, 19.062], [6.915, 4.109, 24.331], [10.402, 3.152, 20.624], [5.144, 9.509, 20.968], [3.479, 6.966, 19.117], [3.417, 0.331, 22.939], [3.278, 4.449, 19.015], [8.665, 6.696, 23.229], [10.42, 8.11, 22.742], [3.383, 1.762, 19.099], [10.487, 9.858, 18.976], [10.417, 9.357, 24.33], [1.693, 1.698, 21.132], [3.418, 5.582, 22.942], [8.632, 4.25, 20.892], [5.118, 1.716, 21.13], [1.667, 6.695, 23.226], [1.694, 4.218, 20.934], [1.637, 6.98, 21.05], [6.867, 6.971, 19.076], [8.668, 8.064, 24.7], [8.667, 0.006, 24.758], [6.93, 3.125, 20.612], [0.059, 1.832, 19.108], [5.11, 5.19, 17.14], [10.418, 2.857, 22.749], [8.632, 0.494, 19.215], [10.391, 8.45, 20.594], [3.417, 3.127, 20.62], [8.652, 9.471, 20.716], [5.168, 1.446, 23.228], [3.418, 8.109, 22.744], [1.667, 5.255, 24.754], [5.167, 5.255, 24.755], [5.168, 5.625, 19.055], [1.667, 1.446, 23.23], [8.668, 2.815, 24.703], [10.481, 7.206, 18.936], [5.178, 4.222, 20.639], [8.663, 5.255, 24.757], [6.916, 5.582, 22.941], [3.421, 9.777, 19.082], [6.921, 8.11, 22.743], [1.667, 8.064, 24.697], [6.92, 0.334, 22.94], [1.668, 0.005, 24.756], [3.458, 8.309, 20.618], [10.416, 4.109, 24.332], [6.736, 1.778, 19.116], [5.173, 6.992, 21.084], [8.718, 6.961, 21.004], [8.669, 1.447, 23.232], [10.415, 5.582, 22.943], [10.126, 10.399, 15.826], [10.39, 1.898, 13.796], [8.475, 0.762, 17.252], [8.708, 6.385, 14.582], [10.262, 4.459, 13.285], [3.007, 3.838, 16.573], [4.612, 1.3, 13.336], [5.126, 4.598, 13.329], [6.939, 2.921, 16.724], [5.862, 8.484, 16.568], [10.426, 4.659, 19.219], [0.116, 7.865, 16.168], [1.842, 3.098, 12.489], [2.279, 7.775, 14.726], [4.993, 3.393, 9.108]]}, "structure_after_r2SCAN": {"cell_angstrom": [10.5, 10.5, 30.0], "elements": "O O O O O O Si O O O O O Si Si O O Si O O Si O O Si Si O O O Si O Si Si O O O O O Si O O O Si O O Si Si Si O Si Si Si Si Si O O Si Si O O O O O Si O O Si O O O O O O O Hf O Hf Hf O Hf Hf Hf O Hf O O O O O O O Hf Hf O Hf Hf O O O O Hf O O O Hf O O O O Hf O O O O O Hf O O O Hf Hf Hf O Hf O O O Hf Hf O O O O O O O O O O Hf Hf O O O Hf O Ba O O Ba O Ba O Cs Ba Cs O O O Ba Ba", "tags": "110111010000111101000011111101010110011010100010111110011111100110000001211121212222122121212111212211212112111221112111122221221122122221211122111111111111111", "positions_angstrom": [[8.937, 2.694, 11.716], [1.716, 0.447, 12.295], [5.738, 10.232, 6.355], [1.036, 5.802, 17.095], [8.739, 6.028, 16.943], [4.378, 0.913, 10.732], [6.43, 6.566, 7.583], [9.234, 9.06, 13.527], [1.25, 0.537, 7.468], [0.655, 1.933, 5.348], [3.642, 8.702, 6.793], [6.142, 5.999, 9.105], [7.494, 2.502, 11.009], [4.822, 6.39, 10.066], [10.066, 1.348, 9.134], [4.612, 1.848, 15.896], [0.728, 7.141, 7.984], [2.322, 1.919, 9.423], [9.621, 7.134, 5.438], [8.644, 1.46, 8.322], [10.139, 5.967, 7.742], [3.02, 0.403, 5.675], [-0.3, 6.744, 17.086], [1.531, 1.747, 13.239], [5.449, 9.509, 12.32], [3.825, 9.82, 15.142], [7.702, 8.596, 11.355], [1.464, 4.648, 12.906], [0.461, 9.756, 5.242], [3.957, 0.857, 14.822], [0.999, 1.764, 8.505], [4.026, 5.078, 10.377], [2.16, 6.698, 7.332], [0.917, 7.254, 9.572], [8.213, 3.422, 14.228], [4.944, 6.432, 6.869], [1.363, 0.512, 5.852], [7.715, 2.319, 9.339], [2.368, 1.486, 14.596], [7.773, 0.113, 8.096], [3.255, 0.564, 9.645], [8.379, 9.39, 5.926], [2.223, 5.24, 14.158], [7.14, 9.61, 6.983], [4.124, 10.233, 6.732], [3.674, 7.267, 7.504], [6.814, 1.133, 11.62], [10.28, 2.947, 6.332], [0.883, 7.006, 11.174], [6.349, 8.155, 12.193], [1.304, 9.715, 11.342], [9.386, 3.095, 13.236], [1.492, 5.589, 11.574], [0.056, 8.493, 7.389], [9.87, 8.713, 5.936], [5.356, 0.574, 12.05], [10.204, 9.687, 11.084], [1.728, 8.238, 11.875], [6.448, 3.668, 11.085], [6.646, 7.376, 13.533], [9.863, 7.186, 11.739], [9.252, 5.818, 6.385], [8.962, 2.128, 6.87], [5.394, 7.205, 11.292], [9.198, 8.722, 11.986], [9.746, 4.379, 5.742], [3.961, 7.389, 9.099], [6.796, 8.162, 7.646], [7.65, 5.815, 6.791], [4.055, 0.388, 8.226], [0.745, 3.134, 7.648], [2.206, 9.909, 9.984], [4.778, 6.794, 22.919], [6.633, 4.544, 18.62], [4.744, 0.536, 19.199], [8.204, 5.762, 19.088], [4.778, 2.91, 24.393], [6.495, 8.447, 20.287], [3.028, 4.206, 24.023], [1.298, 0.566, 19.254], [1.278, 2.911, 24.395], [6.529, 9.457, 24.02], [10.028, 0.427, 22.634], [6.528, 2.956, 22.438], [8.288, 1.812, 20.686], [4.781, 8.162, 24.39], [4.778, 0.102, 24.445], [1.279, 9.595, 20.627], [3.026, 2.955, 22.438], [1.336, 5.736, 19.226], [3.028, 9.457, 24.02], [6.41, 9.875, 18.763], [6.526, 4.206, 24.022], [9.999, 3.222, 20.339], [4.749, 9.613, 20.617], [3.026, 7.119, 18.748], [3.028, 0.428, 22.631], [2.953, 4.578, 18.791], [8.276, 6.792, 22.92], [10.032, 8.207, 22.434], [2.983, 1.885, 18.765], [10.145, 9.914, 18.671], [10.028, 9.454, 24.022], [1.308, 1.792, 20.82], [3.029, 5.679, 22.633], [8.209, 4.343, 20.592], [4.736, 1.799, 20.784], [1.278, 6.792, 22.918], [1.308, 4.289, 20.66], [1.264, 7.081, 20.76], [6.514, 7.098, 18.776], [8.279, 8.161, 24.391], [8.278, 0.103, 24.45], [6.528, 3.216, 20.308], [-0.329, 1.912, 18.795], [4.563, 5.6, 16.843], [10.029, 2.954, 22.44], [8.286, 0.569, 18.929], [10.028, 8.529, 20.304], [3.052, 3.213, 20.339], [8.288, 9.565, 20.403], [4.779, 1.543, 22.92], [3.029, 8.206, 22.436], [1.278, 5.352, 24.446], [4.778, 5.352, 24.447], [4.791, 5.782, 18.82], [1.278, 1.542, 22.922], [8.28, 2.912, 24.395], [10.143, 7.254, 18.667], [4.81, 4.328, 20.388], [8.274, 5.352, 24.449], [6.527, 5.678, 22.633], [3.017, 9.884, 18.749], [6.532, 8.207, 22.435], [1.278, 8.161, 24.389], [6.531, 0.43, 22.632], [1.279, 0.102, 24.448], [3.057, 8.425, 20.3], [10.027, 4.206, 24.024], [6.416, 1.866, 18.8], [4.759, 7.085, 20.714], [8.34, 7.063, 20.7], [8.28, 1.544, 22.923], [10.026, 5.679, 22.635], [10.074, 10.352, 15.663], [10.461, 1.898, 13.7], [8.206, 0.725, 16.943], [8.835, 6.379, 14.277], [10.348, 4.43, 13.167], [2.752, 3.692, 16.453], [4.679, 1.251, 13.342], [5.118, 4.668, 13.343], [6.907, 2.949, 16.464], [6.503, 8.757, 16.144], [10.018, 4.728, 18.97], [-0.065, 7.85, 15.956], [1.984, 3.12, 12.505], [2.871, 7.432, 15.888], [5.031, 3.348, 9.117]]}, "run_times": ["melt and quench of 2 cells with the learned potential PET-MAD, 64 runs (159 atoms): 1,975 to 6,452 s each on 4 vCPUs (AMD EPYC, Intel Xeon).", "r²SCAN relaxation, 127 runs (159 atoms): 155 to 1,009 s each on 16 vCPUs (AMD EPYC, Intel Xeon).", "HSE06 single point, 4 runs (159 atoms): 439 to 896 s each on 16 vCPUs (AMD EPYC, Intel Xeon).", "r²SCAN relaxation (159 atoms): 468 s on 16 vCPUs (AMD EPYC)."]}